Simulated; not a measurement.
{"formula": "CsPbYBr6", "space_group": "P312", "property": "band gap", "method": {"name": "HSE06, without phonons or spin–orbit coupling, but for the values that name the coupling", "program": "dft", "known_error": "In our tests on ten halides of Tl or Pb, HSE06 without spin–orbit coupling missed the measured gap by 0.3 eV on average, either way."}, "notes": ["HSE06's band edges were sought on its k-mesh, at points where the ground state's bands lie at or near their edges, and where its own levels pointed to a narrower gap. So a place that symmetry doesn't fix is usually taken from those bands, and is only rough.", "The change that spin–orbit coupling makes to the gap is from HSE06 made self-consistent with it.", "In our tests on five halides of Tl or Pb, HSE06's gap with the coupling was 0.4 to 1.0 eV narrower than the measured one.", "Coordinates of k are in the reciprocal axes of the conventional cell."], "structure": {"cell": {"a": 7.639, "c": 7.369}, "sites": [["Cs", "1a", 0, 0, 0], ["Pb", "1d", "1/3", "2/3", 0.5], ["Y", "1f", "2/3", "1/3", 0.5], ["Br", "6l", 0.3928, 0.0214, 0.7263]], "relaxed_in": "r²SCAN+rVV10", "starting_structure": "a calculated one from the Alexandria database"}, "values": {"band_gap_eV": 4.85, "gap_type": "direct", "valence_top_at": "near k = (0.33, 0.33, 0.27)", "conduction_bottom_at": "near k = (0.33, 0.33, 0.27)", "least_direct_gap_eV": 4.85, "band_gap_with_spin_orbit_eV": 3.91, "least_direct_gap_with_spin_orbit_eV": 3.91}, "ground_state": {"method": "r²SCAN+rVV10", "program": "dft", "energy_above_hull_meV_per_atom": 47, "band_gap_eV": 4.31, "band_gap_with_spin_orbit_eV": 3.41, "magnetic_order": "none"}, "run_times": {"this_property": ["HSE06 single point with band energies, 2 runs (9 atoms): 20 s (12 k-points, bands at 3 k-points) and 24 s (3×3×3 k-mesh, bands at 5 k-points) on 16 vCPUs (AMD EPYC).", "HSE06+SOC single point with band energies (9 atoms, 12 k-points, bands at 3 k-points): 2.3 min on 16 vCPUs (AMD EPYC).", "Together these used 48 vCPU-minutes."]}}